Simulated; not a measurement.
{"material": "amorphous SiO₂/largely crystalline HfO₂ with an oxide layer of 50% In and 50% Zr", "family": "dipole layers between amorphous silica and largely crystalline hafnia", "design": {"dopant": "Zr", "codopant": "In", "share": 50}, "added_cations_1e14_per_cm2": {"In": 3.63, "Zr": 3.63}, "method": "Learned potentials made this structure. NEP89 quenched the two films, and PET-MAD relaxed them, and then, with every mass set to 25 u, melted the middle of the stack at 5000 K, held it at 3200 K for 4.5 ps, cooled it to 1400 K in 9 ps and then to 100 K, and relaxed it. r²SCAN at 500 eV (PAW, Γ point, dipole correction) then relaxed it for up to 12 steps, towards 0.12 eV/Å. Atoms tagged 0 stayed where the potentials put them, and those tagged 2 moved as one body. The undoped stacks' and crystalline oxides' values were calculated beforehand in the DFT code, with the same PAW files. A threshold shift is the vacuum step of a blank, which is the same stack with a layer of HfO₂, less this stack's.", "check_against_measurements": "This method missed its check: for six elements, differences between mean shifts were 0.32 V off, where 0.25 was allowed and predicting no change gives 0.44. That supports a large change's direction, and not its size. The other quantities are unchecked. No measured shift was compared for In. No measured shift was compared for Zr.", "limits": "There is no silicon channel, gate metal or fixed charge, and the layer was put at the interface by hand. The potentials have no explicit long-range electrostatics. PET-MAD's energies favour large dipoles more than r²SCAN's do, so it probably exaggerates differences between layers. The slab's free faces can set its gap. The melt's height is fixed by an assumed volume for each oxide, which the added thickness mostly repeats.", "note": "This is one small glass. Its step scatters from glass to glass by 0.6 to 1.2 V, depending on the layer, so only the mean of many is a prediction. A state's shares are as the DFT code divides it among the atoms, and another division would give other shares.", "zero_of_the_shifts": "The blank only adds HfO₂ to HfO₂, which should shift nothing, yet its vacuum step lies 0.26 ± 0.05 V from that of the stack with no layer, for an unknown cause. So the zero of these shifts is unsure by about that much, and those from the blank were mostly more negative than the measured ones. This layer's mean shift is negative from the blank and positive from the stack with no layer, so the calculation doesn't show which way it moves a threshold.", "threshold_shift_of_all_cells_V": {"mean": -0.121, "standard_error": 0.066, "cells": 128, "mean_from_the_stack_with_no_layer": 0.144}, "r2SCAN": {"vacuum_step_hafnia_less_silica_eV": -2.461, "slab_gap_eV": 3.36, "highest_filled_state_shares": {"Si": 0.03, "O": 0.95, "Hf": 0.01, "In": 0.01, "Zr": 0.01}, "lowest_empty_state_shares": {"Si": 0.01, "O": 0.5, "Hf": 0.1, "In": 0.35, "Zr": 0.03}, "threshold_shift_V": 0.156, "largest_force_left_eV_per_angstrom": 0.105, "dopants": {"In": {"effective_coordination_number": 4.42, "oxygen_bond_angstrom": 2.111, "share_of_its_oxygens_on_Si": 0.33, "share_of_its_oxygens_on_Hf": 0.61}, "Zr": {"effective_coordination_number": 5.6, "oxygen_bond_angstrom": 2.11, "share_of_its_oxygens_on_Si": 0.4, "share_of_its_oxygens_on_Hf": 0.55}}, "Si_O_Si_bridges": 42, "oxygens_on_one_Si": 12, "O_O_bonds": 0}, "structure_from_the_learned_potentials": {"cell_angstrom": [10.5, 10.5, 29.0], "elements": "Si O Si Si Si O O Si O O Si O O O O O Si O Si O O O O Si O Si Si O O O O Si O O O Si Si Si O O O Si Si Si Si O Si O O O O O O Si O O Si O O O O O O O O O Si O O Si O O Hf Hf O O O O Hf O Hf O O O O O O O Hf O O O O Hf Hf O O O Hf Hf O O Hf Hf O O O Hf O O O O O O O Hf Hf O Hf O O O O O O O O Hf O Hf O Hf Hf O O Hf O Hf O Hf O Hf Hf O O O O O O O In O O O O In O Zr Zr In O O O Zr In Zr", "tags": "0001010000011000011101010110001101000011101101101010110000110100111010112122212111221112112122221221222122112211222122111122111212112112212211111111111111111111111111", "positions_angstrom": [[4.517, 4.554, 6.206], [3.075, 4.313, 6.899], [4.161, 9.939, 6.223], [7.385, 8.039, 12.233], [8.043, 7.101, 6.289], [4.278, 0.503, 10.241], [4.951, 3.144, 5.55], [3.866, 0.668, 8.704], [1.1, 3.578, 8.566], [8.564, 9.489, 8.655], [5.426, 1.963, 6.567], [8.595, 0.166, 11.25], [7.269, 1.676, 13.163], [9.339, 2.092, 8.294], [1.422, 2.11, 6.459], [8.844, 5.83, 5.692], [1.598, 0.598, 7.04], [7.208, 9.401, 13.142], [3.646, 10.452, 11.629], [7.465, 8.425, 10.667], [9.036, 8.365, 6.351], [4.745, 4.897, 12.094], [6.899, 2.22, 7.132], [9.539, 4.443, 11.702], [2.257, 0.732, 8.518], [5.072, 6.271, 11.273], [8.713, 9.374, 10.247], [7.51, 6.721, 7.786], [4.508, 1.939, 7.92], [8.569, 0.456, 6.398], [1.082, 7.315, 12.362], [10.132, 7.308, 11.646], [5.689, 4.797, 7.313], [2.8, 5.008, 14.101], [2.621, 10.382, 6.004], [6.006, 6.187, 8.085], [9.541, 4.578, 6.408], [8.461, 1.982, 6.913], [3.65, 7.06, 11.371], [5.618, 6.104, 9.72], [10.072, 8.534, 10.584], [9.264, 9.726, 7.187], [4.255, 4.528, 13.607], [5.632, 5.967, 15.947], [1.624, 3.633, 7.013], [2.495, 9.329, 11.398], [8.089, 0.353, 12.821], [5.227, 0.574, 5.752], [6.137, 7.03, 12.285], [0.638, 4.596, 6.149], [4.393, 2.903, 13.681], [5.017, 7.252, 7.364], [8.871, 7.494, 12.712], [2.584, 7.939, 12.233], [9.304, 4.631, 8.041], [4.519, 5.859, 5.215], [5.155, 7.275, 5.738], [0.322, 10.137, 7.232], [9.913, 5.867, 10.98], [4.728, 9.855, 12.655], [6.736, 7.377, 5.354], [5.464, 4.915, 14.675], [4.384, 8.617, 5.317], [4.37, 9.854, 7.863], [0.135, 4.088, 12.85], [9.35, 0.236, 13.856], [3.224, 1.789, 13.777], [8.979, 3.137, 5.891], [3.01, 8.178, 13.802], [10.008, 3.449, 8.926], [2.895, 1.208, 12.332], [9.727, 3.388, 10.482], [3.748, 2.905, 22.265], [2.017, 6.544, 19.623], [8.991, 1.494, 21.779], [3.75, 1.533, 23.739], [2.001, 4.023, 21.962], [3.686, 0.101, 19.883], [0.249, 2.909, 22.26], [7.264, 2.542, 20.162], [5.488, 1.402, 19.658], [9.293, 5.248, 17.833], [5.496, 1.495, 21.779], [3.746, 6.793, 23.71], [1.999, 2.642, 18.384], [0.299, 7.893, 20.082], [7.152, 0.058, 19.529], [2.003, 9.28, 21.951], [5.462, 6.624, 19.592], [0.184, 0.117, 19.762], [7.248, 4.354, 23.783], [0.553, 3.362, 16.401], [3.745, 4.351, 23.785], [0.251, 8.163, 22.231], [5.496, 5.501, 23.349], [8.997, 4.02, 21.968], [5.664, 2.922, 18.201], [3.754, 9.589, 23.769], [9.001, 0.239, 23.357], [0.284, 9.194, 18.296], [5.496, 4.021, 21.973], [0.25, 4.353, 23.778], [7.251, 8.16, 22.235], [3.688, 3.953, 18.301], [0.248, 6.793, 23.703], [5.494, 6.748, 21.757], [3.815, 2.681, 20.078], [9.038, 6.42, 19.697], [5.506, 9.278, 21.954], [2.001, 6.753, 21.753], [1.937, 0.111, 17.846], [9.169, 7.767, 18.212], [7.246, 1.535, 23.74], [0.252, 9.591, 23.769], [0.25, 1.534, 23.73], [8.891, 1.288, 19.624], [3.752, 8.161, 22.232], [7.246, 6.793, 23.711], [9.104, 6.447, 16.166], [3.736, 7.913, 20.027], [3.75, 2.839, 16.538], [9.143, 4.852, 14.962], [8.992, 6.75, 21.754], [7.255, 9.59, 23.774], [8.966, 10.367, 17.782], [0.245, 5.346, 19.933], [0.184, 2.621, 20.129], [2.0, 5.501, 23.342], [7.94, 8.166, 16.173], [7.246, 2.907, 22.266], [1.839, 2.33, 14.432], [7.426, 8.956, 18.249], [8.998, 5.501, 23.344], [1.989, 5.137, 18.118], [7.147, 5.392, 19.354], [5.503, 0.239, 23.358], [2.004, 1.497, 21.777], [0.314, 3.878, 18.432], [9.001, 9.278, 21.952], [2.004, 0.239, 23.355], [7.334, 7.861, 20.046], [1.974, 1.197, 19.751], [3.744, 9.268, 18.274], [5.544, 8.167, 18.198], [7.024, 2.89, 15.984], [5.044, 0.435, 17.837], [3.594, 9.009, 16.249], [3.882, 5.402, 19.804], [0.611, 6.354, 15.557], [6.361, 10.414, 15.586], [1.948, 1.712, 16.411], [1.989, 7.971, 18.11], [0.226, 9.091, 16.208], [3.863, 0.735, 14.888], [8.991, 2.707, 18.177], [8.784, 9.92, 15.568], [7.157, 5.642, 16.493], [7.424, 3.942, 17.811], [0.845, 4.419, 14.648], [1.899, 7.983, 15.583], [8.047, 4.443, 12.28], [4.812, 5.54, 17.324], [5.446, 7.4, 15.272], [4.935, 9.25, 14.598], [7.66, 3.542, 14.044], [5.409, 1.648, 16.22]]}, "structure_after_r2SCAN": {"cell_angstrom": [10.5, 10.5, 29.0], "elements": "Si O Si Si Si O O Si O O Si O O O O O Si O Si O O O O Si O Si Si O O O O Si O O O Si Si Si O O O Si Si Si Si O Si O O O O O O Si O O Si O O O O O O O O O Si O O Si O O Hf Hf O O O O Hf O Hf O O O O O O O Hf O O O O Hf Hf O O O Hf Hf O O Hf Hf O O O Hf O O O O O O O Hf Hf O Hf O O O O O O O O Hf O Hf O Hf Hf O O Hf O Hf O Hf O Hf Hf O O O O O O O In O O O O In O Zr Zr In O O O Zr In Zr", "tags": "0001010000011000011101010110001101000011101101101010110000110100111010112122212111221112112122221221222122112211222122111122111212112112212211111111111111111111111111", "positions_angstrom": [[4.517, 4.554, 6.206], [3.075, 4.313, 6.899], [4.161, 9.939, 6.223], [7.478, 8.018, 12.225], [8.043, 7.101, 6.289], [4.376, 0.501, 10.2], [4.951, 3.144, 5.55], [3.866, 0.668, 8.704], [1.1, 3.578, 8.566], [8.564, 9.489, 8.655], [5.426, 1.963, 6.567], [8.576, 0.209, 11.171], [7.293, 1.678, 13.128], [9.339, 2.092, 8.294], [1.422, 2.11, 6.459], [8.844, 5.83, 5.692], [1.598, 0.598, 7.04], [7.316, 9.397, 13.119], [3.751, 10.403, 11.555], [7.561, 8.39, 10.666], [9.036, 8.365, 6.351], [4.903, 4.861, 12.038], [6.899, 2.22, 7.132], [9.634, 4.508, 11.645], [2.257, 0.732, 8.518], [5.166, 6.256, 11.25], [8.757, 9.391, 10.228], [7.51, 6.721, 7.786], [4.508, 1.939, 7.92], [8.569, 0.456, 6.398], [1.166, 7.327, 12.334], [10.216, 7.344, 11.614], [5.689, 4.797, 7.313], [2.975, 4.992, 14.043], [2.621, 10.382, 6.004], [6.006, 6.187, 8.085], [9.541, 4.578, 6.408], [8.461, 1.982, 6.913], [3.714, 6.978, 11.317], [5.695, 6.101, 9.713], [10.14, 8.608, 10.606], [9.264, 9.726, 7.187], [4.41, 4.479, 13.533], [5.829, 5.922, 15.826], [1.624, 3.633, 7.013], [2.616, 9.274, 11.306], [8.138, 0.38, 12.748], [5.227, 0.574, 5.752], [6.199, 7.046, 12.278], [0.638, 4.596, 6.149], [4.526, 2.855, 13.549], [5.017, 7.252, 7.364], [8.969, 7.481, 12.712], [2.683, 7.899, 12.159], [9.304, 4.631, 8.041], [4.519, 5.859, 5.215], [5.155, 7.275, 5.738], [0.322, 10.137, 7.232], [10.001, 5.923, 10.903], [4.861, 9.829, 12.556], [6.736, 7.377, 5.354], [5.64, 4.828, 14.594], [4.384, 8.617, 5.317], [4.37, 9.854, 7.863], [0.295, 4.137, 12.718], [9.463, 0.313, 13.703], [3.354, 1.751, 13.65], [8.979, 3.137, 5.891], [3.169, 8.144, 13.702], [10.008, 3.449, 8.926], [2.979, 1.148, 12.238], [9.713, 3.404, 10.475], [3.974, 2.837, 22.068], [2.234, 6.471, 19.436], [9.217, 1.426, 21.583], [3.976, 1.465, 23.543], [2.227, 3.955, 21.766], [3.9, 0.029, 19.752], [0.475, 2.841, 22.064], [7.488, 2.488, 19.962], [5.695, 1.34, 19.472], [9.486, 5.171, 17.687], [5.722, 1.427, 21.582], [3.972, 6.725, 23.514], [2.217, 2.576, 18.21], [0.511, 7.836, 19.888], [7.349, 0.018, 19.284], [2.229, 9.212, 21.754], [5.672, 6.559, 19.39], [0.397, 0.05, 19.597], [7.474, 4.286, 23.587], [0.736, 3.283, 16.262], [3.971, 4.283, 23.589], [0.478, 8.095, 22.035], [5.722, 5.433, 23.152], [9.223, 3.952, 21.772], [5.859, 2.867, 18.034], [3.98, 9.521, 23.573], [9.227, 0.171, 23.16], [0.502, 9.135, 18.129], [5.722, 3.953, 21.777], [0.476, 4.285, 23.581], [7.477, 8.092, 22.039], [3.898, 3.891, 18.138], [0.474, 6.725, 23.506], [5.72, 6.68, 21.56], [4.02, 2.616, 19.897], [9.253, 6.363, 19.503], [5.732, 9.21, 21.758], [2.227, 6.685, 21.556], [2.158, 0.034, 17.704], [9.401, 7.687, 17.992], [7.472, 1.467, 23.544], [0.479, 9.523, 23.573], [0.476, 1.466, 23.534], [9.108, 1.211, 19.431], [3.978, 8.093, 22.036], [7.472, 6.725, 23.515], [9.284, 6.396, 16.02], [3.948, 7.85, 19.838], [3.929, 2.823, 16.358], [9.337, 4.758, 14.879], [9.218, 6.682, 21.557], [7.481, 9.522, 23.578], [9.213, 10.305, 17.614], [0.464, 5.292, 19.759], [0.41, 2.556, 19.946], [2.226, 5.433, 23.145], [8.15, 8.154, 15.986], [7.472, 2.839, 22.07], [1.975, 2.314, 14.288], [7.64, 8.895, 18.023], [9.224, 5.433, 23.147], [2.206, 5.071, 17.942], [7.353, 5.339, 19.2], [5.729, 0.171, 23.162], [2.23, 1.429, 21.581], [0.525, 3.816, 18.264], [9.227, 9.21, 21.755], [2.23, 0.171, 23.159], [7.574, 7.818, 19.837], [2.195, 1.133, 19.574], [3.962, 9.216, 18.119], [5.76, 8.132, 18.022], [7.224, 2.844, 15.873], [5.169, 0.418, 17.675], [3.794, 8.956, 16.108], [4.096, 5.34, 19.644], [0.774, 6.297, 15.446], [6.492, 10.363, 15.509], [2.151, 1.639, 16.254], [2.202, 7.892, 17.922], [0.478, 9.082, 16.03], [3.984, 0.703, 14.774], [9.214, 2.628, 18.004], [9.072, 9.878, 15.4], [7.35, 5.606, 16.367], [7.648, 3.867, 17.678], [1.004, 4.365, 14.523], [2.117, 7.868, 15.488], [8.162, 4.558, 12.272], [5.019, 5.521, 17.214], [5.634, 7.34, 15.137], [5.109, 9.202, 14.477], [7.792, 3.538, 13.955], [5.589, 1.62, 16.058]]}, "run_times": ["melt and quench of 2 cells with the learned potential PET-MAD, 64 runs (166 atoms): 2,356 to 4,833 s each on 4 vCPUs (AMD EPYC, Intel Xeon).", "r²SCAN relaxation, 128 runs (166 atoms): 92 to 1,070 s each on 16 vCPUs (AMD EPYC, Intel Xeon).", "HSE06 single point, 4 runs (166 atoms): 469 to 972 s each on 16 vCPUs (AMD EPYC, Intel Xeon)."]}